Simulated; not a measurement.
{"material": "amorphous As₂₄Sn₁₀Se₆₆", "family": "selector and phase-change alloys", "design": {"base": "Se", "second": "As", "second_percent": 24, "third": "Sn", "third_percent": 10, "fourth": null, "fourth_percent": 0}, "nominal_atomic_percent": {"As": 24.0, "Se": 66.0, "Sn": 10.0}, "method": "One cell of this glass, which learned potentials quenched from the melt and DFT then relaxed. One cell's values scatter about the glass's. The melts were cooled under a load, which was chosen to bring six trial glasses near their measured densities. So fast a quench leaves more disorder than a real glass has, and the composition may really crystallise or unmix. VASP then calculated the cells in r²SCAN+rVV10 at one k-point, without spin. A cell counts as relaxed if no force is over 0.15 eV/Å. A learned potential proposes how the ions follow a strain or a field, and directions in which it slides are pinned. That can leave one cell's modulus a fifth too high. The moduli are Voigt's averages, an upper bound. Neighbours are counted within 0.4 Å of the sum of their covalent radii but not across four-membered rings, and their means are over the atoms. The mean bond length averages each kind of bond's median. The formation energy is from the elements' crystals and molecules, whose runs had their own cutoff and k-meshes, with no correction. The electrons' responses are plain r²SCAN's. The spectrum is of independent electrons on a finer mesh, with the empty bands raised by HSE06's shift. Tauc's line is fitted where α is 100,000 to 400,000 per cm. The index is at 1550 nm, from that spectrum alone. The index leaves out the defects' absorption, below the Tauc gap or under 0.25 eV in r²SCAN. A nearly gapless cell's index can be a fifth from the others'.", "check_against_measurements": {"summary": "Against measurements on chalcogenide films and glasses, this method's mean error, and its root-mean-square error in a change, were: density 3% low and 4% (32 cases, and 1 with no value); Young's modulus 14% low and 20% (32 cases); index 7% high and 11% (18 cases); dielectric constant κ 4% high and 24% (8 cases, and 2 with no value); Tauc gap 22% low and 29% (27 cases). Over amorphous materials of all sorts, they were 1% high and 2% for 50 bond lengths, and 1% high and 13% for 53 coordination numbers. Between like materials the Tauc gap did no better than predicting no change. There were too few cases to judge dielectric constant κ. No formation energy or thermal conductivity was compared.", "properties": {"density": {"bar": "met", "least_change_taken_as_resolved": "10%"}, "Young's modulus": {"bar": "missed, with an error in a change of 20%, against a bar of 13% and 44% for predicting no change", "least_change_taken_as_resolved": "22%"}, "refractive index": {"bar": "missed, with an error in a change of 11%, against a bar of 3.5% and 22% for predicting no change", "least_change_taken_as_resolved": "13%"}, "mean bond length": {"bar": "missed, with an error in a change of 2.7% among films, against a bar of 2% and 22% for predicting no change", "least_change_taken_as_resolved": "4%"}, "mean coordination number": {"bar": "missed, with an error in a change of 13% (15% among films), against a bar of 10% and 69% for predicting no change", "least_change_taken_as_resolved": "17%"}}, "failed": {"Tauc gap, between like materials": "an error in a change of 29%, against a bar of 9% and 24% for predicting no change"}}, "atoms_in_the_cell": {"As": 24, "Se": 66, "Sn": 10}, "density_g_per_cm3": 4.557, "youngs_modulus_gpa": 16.658, "mean_coordination": 2.52, "mean_bond_length_angstrom": 2.47, "formation_energy_ev_per_atom": -0.106, "static_dielectric_constant": 10.902, "refractive_index": 2.789, "tauc_gap_ev": 1.387, "bulk_modulus_gpa": 14.424, "shear_modulus_gpa": 6.37, "electronic_dielectric_constant": 7.537, "hse06_gap_between_levels_at_gamma_ev": 1.602, "failures": [], "structure_from_the_learned_potential": {"cubic_cell_side_angstrom": 14.484, "positions_angstrom": {"As": [[0.821, 1.352, 8.807], [12.737, 4.919, 14.049], [13.096, 3.179, 2.966], [5.482, 3.441, 5.06], [12.371, 9.932, 10.056], [1.181, 9.371, 3.508], [12.55, 13.241, 8.468], [0.031, 11.68, 12.129], [6.042, 12.57, 10.865], [4.016, 3.98, 1.394], [5.7, 5.22, 11.552], [4.752, 11.604, 2.181], [12.984, 0.64, 14.372], [10.306, 1.807, 7.401], [2.996, 4.099, 6.997], [3.378, 12.19, 8.555], [13.071, 0.274, 5.192], [9.957, 3.727, 4.462], [2.802, 7.735, 11.395], [7.47, 8.593, 5.181], [9.764, 6.311, 1.922], [7.914, 10.971, 5.8], [9.392, 1.557, 14.109], [8.067, 10.406, 12.333]], "Se": [[3.528, 1.305, 11.601], [13.987, 12.837, 14.296], [11.52, 3.35, 1.118], [4.788, 0.253, 3.487], [1.952, 7.095, 3.363], [10.327, 3.787, 11.438], [2.818, 4.762, 13.882], [8.847, 5.809, 4.122], [0.474, 9.172, 5.791], [1.712, 6.112, 6.981], [1.779, 8.869, 9.553], [2.456, 12.249, 2.379], [11.919, 7.485, 6.85], [6.646, 0.199, 4.979], [9.707, 14.346, 6.097], [14.16, 1.031, 3.167], [13.415, 12.458, 4.57], [8.256, 8.141, 1.499], [3.075, 12.599, 6.145], [7.484, 6.911, 11.585], [11.568, 12.205, 10.414], [5.691, 10.396, 11.898], [6.368, 3.749, 9.732], [5.743, 1.568, 6.631], [8.579, 0.412, 1.624], [7.489, 7.755, 7.47], [13.051, 0.793, 9.637], [1.17, 3.316, 10.154], [3.758, 9.8, 8.654], [0.151, 12.046, 8.695], [10.917, 0.365, 4.146], [9.056, 0.671, 9.104], [5.76, 12.396, 8.457], [0.215, 2.632, 6.896], [13.178, 9.673, 12.298], [0.833, 6.346, 11.866], [5.598, 2.788, 0.009], [3.096, 3.34, 4.713], [11.833, 5.234, 7.523], [4.611, 9.536, 0.918], [0.523, 4.155, 1.953], [8.372, 4.74, 0.643], [7.612, 0.806, 12.641], [10.517, 11.361, 0.258], [8.228, 11.801, 14.337], [5.222, 12.878, 0.085], [5.19, 5.19, 6.656], [4.249, 6.308, 9.983], [10.321, 8.674, 10.429], [1.914, 10.663, 13.199], [2.722, 13.599, 11.798], [13.707, 6.698, 10.226], [11.021, 0.051, 13.109], [8.379, 12.061, 10.594], [13.622, 9.465, 2.153], [5.11, 9.008, 5.046], [8.808, 3.524, 6.54], [13.997, 1.948, 12.618], [2.287, 1.01, 0.972], [11.804, 8.759, 3.503], [8.412, 11.737, 3.598], [11.362, 6.879, 13.628], [12.294, 4.271, 5.232], [10.182, 10.738, 6.628], [13.922, 6.122, 1.275], [5.558, 5.804, 1.856]], "Sn": [[2.286, 13.059, 14.373], [1.952, 2.373, 13.35], [8.267, 2.434, 10.779], [6.029, 0.614, 1.284], [9.247, 5.606, 12.891], [14.469, 4.892, 8.43], [4.346, 7.842, 2.848], [9.852, 9.988, 2.317], [0.699, 11.681, 6.223], [9.84, 8.58, 7.932]]}}, "structure_relaxed_by_dft": {"cubic_cell_side_angstrom": 14.402, "positions_angstrom": {"As": [[0.753, 1.333, 8.752], [12.604, 4.845, 13.929], [13.142, 3.185, 2.972], [5.506, 3.414, 5.01], [12.275, 9.867, 10.045], [1.127, 9.329, 3.568], [12.348, 13.142, 8.441], [0.085, 11.519, 12.124], [6.015, 12.482, 10.792], [3.989, 4.001, 1.36], [5.679, 5.205, 11.441], [4.774, 11.561, 2.171], [12.973, 0.629, 14.352], [10.165, 1.824, 7.343], [2.995, 4.104, 6.849], [3.338, 12.122, 8.45], [13.083, 0.234, 5.152], [9.827, 3.74, 4.443], [2.729, 7.64, 11.356], [7.387, 8.64, 5.179], [9.711, 6.305, 1.902], [7.932, 10.996, 5.825], [9.347, 1.608, 14.069], [8.066, 10.345, 12.324]], "Se": [[3.67, 1.221, 11.584], [13.951, 12.742, 14.272], [11.449, 3.335, 1.194], [4.718, 0.164, 3.483], [1.928, 7.073, 3.301], [10.261, 3.744, 11.361], [2.817, 4.764, 13.715], [8.756, 5.848, 4.103], [0.321, 9.082, 5.814], [1.648, 6.089, 6.843], [1.708, 8.789, 9.512], [2.451, 12.15, 2.369], [11.82, 7.369, 6.914], [6.495, 0.163, 5.063], [9.693, 14.265, 6.011], [14.205, 1.041, 3.171], [13.415, 12.361, 4.423], [8.19, 8.137, 1.466], [3.062, 12.422, 6.025], [7.446, 6.924, 11.437], [11.568, 12.143, 10.513], [5.69, 10.302, 11.822], [6.329, 3.734, 9.603], [5.588, 1.587, 6.677], [8.535, 0.503, 1.707], [7.388, 7.7, 7.442], [12.835, 0.911, 9.411], [1.152, 3.29, 10.118], [3.719, 9.738, 8.687], [0.125, 12.091, 8.637], [10.932, 0.477, 4.122], [8.984, 0.621, 9.066], [5.739, 12.255, 8.395], [0.316, 2.659, 6.81], [13.117, 9.547, 12.274], [0.758, 6.203, 11.744], [5.598, 2.805, 14.395], [3.113, 3.305, 4.568], [11.659, 5.108, 7.564], [4.635, 9.486, 0.886], [0.613, 4.094, 1.797], [8.331, 4.72, 0.603], [7.572, 0.779, 12.61], [10.549, 11.292, 0.289], [8.27, 11.815, 14.291], [5.232, 12.836, 0.079], [5.16, 5.275, 6.45], [4.18, 6.27, 9.897], [10.242, 8.586, 10.437], [1.913, 10.502, 13.263], [2.676, 13.517, 11.703], [13.579, 6.69, 10.102], [10.974, 0.06, 13.128], [8.372, 11.994, 10.543], [13.519, 9.364, 2.104], [5.028, 9.07, 5.018], [8.597, 3.479, 6.476], [13.971, 1.874, 12.529], [2.338, 1.025, 0.957], [11.745, 8.63, 3.487], [8.444, 11.739, 3.614], [11.267, 6.868, 13.567], [12.119, 4.21, 5.345], [10.201, 10.631, 6.644], [13.925, 6.053, 1.136], [5.534, 5.834, 1.779]], "Sn": [[2.332, 12.987, 14.287], [2.003, 2.349, 13.221], [8.187, 2.396, 10.719], [5.996, 0.649, 1.319], [9.185, 5.609, 12.769], [14.39, 4.86, 8.364], [4.327, 7.836, 2.829], [9.822, 9.938, 2.323], [0.656, 11.591, 6.184], [9.729, 8.495, 7.944]]}}, "run_times": ["melt and quench on a learned NEP in LAMMPS, and an anneal on PET-MAD-S 1.6, 6 runs (100 atoms): 1,323 to 1,416 s each on 4 vCPUs (AMD EPYC).", "r²SCAN+rVV10 relaxation in VASP, 6 runs (100 atoms): 397 to 1,847 s each on 16 vCPUs (AMD EPYC).", "r²SCAN response to a field in VASP, 4 runs (100 atoms): 1,654 to 3,135 s each on 16 vCPUs (AMD EPYC, Intel Xeon).", "r²SCAN+rVV10 force constants in VASP, 4 runs (100 atoms): 474 to 960 s each on 16 vCPUs (AMD EPYC).", "r²SCAN+rVV10 elastic constants in VASP, 6 runs (100 atoms): 665 to 1,890 s each on 16 vCPUs (AMD EPYC, Intel Xeon).", "HSE06 levels in VASP, 4 runs (100 atoms): 200 to 281 s each on 16 vCPUs (AMD EPYC, Intel Xeon).", "r²SCAN optical spectrum in VASP, 4 runs (100 atoms): 364 to 980 s each on 16 vCPUs (AMD EPYC, Intel Xeon)."]}